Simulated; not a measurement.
{"subject": "Diffusion of one Mn adatom at an A step (with a square microfacet) of Au(111)", "series": ["Adatoms at an A step (with a square microfacet) of Au(111), in which the adatom changes", "Mn adatoms at an A step (with a square microfacet) of metals' close-packed faces, in which the substrate's metal changes"], "substrate": "The cell has Au₈₀ and one adatom, in 11.60 × 11.96 Å at 90°, and is 24.9 Å high. It was cut from the fcc crystal (a = 4.101 Å in r²SCAN+rVV10), with close-packed rows along x, and its lowest 40 atoms are held. The slab is the vicinal (3 2 2) face, whose straight steps have no kinks and lie only four or five rows apart. The clean slab was relaxed in each semilocal method, also from one random shake, which found nothing lower by over 0.02 eV. No other reconstruction was tried, whatever the real face does.", "method": {"r²SCAN+rVV10": "Plane-wave PAW in the DFT code, with a cutoff of 510 eV (the middle of a smooth one), 3 × 3 k-points centred on Γ, Gaussian smearing of 0.15 eV extrapolated to zero, and a dipole correction. Spin is collinear, with a free moment. Each site and saddle is converged to 0.03 eV/Å on DFT's own forces, and each saddle's DFT curvature along its path is negative or nearly zero, unless a doubt says otherwise. Forces had an SCF tolerance of 1e-6 eV an atom, which is looser than the default. Each energy had the default, and the program's search for lower electronic states.", "PBEsol": "Converged in the same way at its own lattice constant (-0.4%), with a cutoff of 420 eV. Its points began at r²SCAN+rVV10's, and it had no search of its own for other sites or paths.", "RPBE": "Converged in the same way at its own lattice constant (+2.4%), with a cutoff of 420 eV. Its points began at r²SCAN+rVV10's, and it had no search of its own for other sites or paths.", "search": "The learned potential PET-OMat-S v1.0.0, corrected to this case's 47 r²SCAN+rVV10 points, proposed the structures. From 18 unlike places it found 7 sites and traced 6 paths between sites, and 3 exchanges with one surface atom, of which DFT followed the lowest if it came within about 0.6 eV of the hops. Every energy here is DFT's, but which sites a saddle joins, and the stability of each point in other directions, rest on that corrected potential.", "left_out": "The energies have no zero-point or thermal part, and no spin–orbit coupling. The cell is neutral, and the surface has no defects but those named."}, "known_errors": ["Against 5 measured barriers along steps, r²SCAN+rVV10's median error is 35% (0.27 eV), and against 10 measured Ehrlich–Schwoebel barriers it is 0.15 eV (120% of their mean size), with 0.68 eV the worst. PBEsol's are 39% and 136%, and RPBE's 30% and 98%. Always guessing the median measured value would err by 18% and 0.05 eV (44%), so both miss our marks. It was noticed afterwards that one measured descent probably counts from a trap at the step's brink. Counted so, r²SCAN+rVV10's median error falls to 0.10 eV (85%), which still misses. Real steps have kinks, at which descent can be easier. On flat faces, mostly of metals, r²SCAN+rVV10's barriers have a median error of 26% against 87 measurements, which misses our mark of 20%.", "Against 26 measured adsorption energies of metal atoms, nearly all on metals, r²SCAN+rVV10's median error is 26% (0.53 eV; always guessing the measured median gives 15%), and it binds too strongly in 21. That misses our mark of 10%.", "A harder search from other starts, begun on another potential, was made for 7 random cases of this sort (1 slower one had not ended, and may do worse). It changed none of 27 barriers by over 0.03 eV, and 1 more had a value in only one of the searches. Rearranged structures are only met by chance, and it met one over 0.1 eV below the usual search's lowest in none of those cases.", "In 4 random cases at steps, one more layer with a finer k-mesh and more vacuum changed barriers by a mean of 0.02 eV (4% of their mean size) and at most 0.05 eV, and adsorption energies by a mean of 0.01 eV (1% or less of their mean size) and at most 0.01 eV. It changed one case's Ehrlich–Schwoebel barriers by more, from +0.09 to -0.06 eV by a hop, and from -0.07 to -0.16 by exchange. Wider terraces weren't tried. "], "meanings": "An adsorption energy is from the clean slab and the free atom, and is negative where the atom binds. The terrace's hop runs along the step, between the first and second rows behind the edge's own, though here its highest saddle lies between the second and the third in r²SCAN+rVV10, PBEsol and RPBE. A barrier for descending counts from the lowest site at the brink, or from the terrace's if the brink has none. An Ehrlich–Schwoebel barrier is the descent's saddle less that of the terrace's hop. In an exchange the adatom takes the place of an atom of the edge, and pushes it out to the step's foot. Exchange on the terrace and along the foot isn't covered, though on some (100) faces it is the terrace's easier move.", "energies_eV": {"barrier for hopping on the terrace": {"r²SCAN+rVV10": 0.076, "PBEsol": 0.091, "RPBE": 0.099}, "barrier for hopping along the step's foot": {"r²SCAN+rVV10": 0.504, "PBEsol": 0.573, "RPBE": 0.495}, "barrier for descending by a hop": {"r²SCAN+rVV10": 0.339, "PBEsol": 0.402, "RPBE": 0.345}, "Ehrlich–Schwoebel barrier, by a hop": {"r²SCAN+rVV10": 0.256, "PBEsol": 0.296, "RPBE": 0.209}, "barrier for descending by exchange": {"r²SCAN+rVV10": 0.017, "PBEsol": 0.051, "RPBE": 0.002}, "Ehrlich–Schwoebel barrier, by exchange": {"r²SCAN+rVV10": -0.065, "PBEsol": -0.055, "RPBE": -0.134}, "energy at the step's foot, from the terrace": {"r²SCAN+rVV10": -0.868, "PBEsol": -0.892, "RPBE": -0.713}, "adsorption energy at the step's foot": {"r²SCAN+rVV10": -3.748, "PBEsol": -3.927, "RPBE": -2.95}}, "agreement_between_methods": ["The barrier for hopping along the step's foot spans 0.078 eV among these 3 methods, or 15% of their mean size.", "The adsorption energy at the step's foot spans 0.977 eV among these 3 methods, or 28% of their mean size.", "Of descent by a hop and descent by exchange, descent by exchange is lower in r²SCAN+rVV10, PBEsol and RPBE.", "They agree on the sign of each energy that more than one of them gives."], "rates_per_second": {"about": "At 25, 100, 250 and 400 °C, for crossing one copy of that saddle from the site that its barrier counts from, by transition-state theory with no tunnelling or recrossing. Every method takes r²SCAN+rVV10's prefactors, which treat the adatom alone, on a held slab, as a quantum harmonic oscillator. The prefactors haven't been checked against measurements, and an error of 0.1 eV in a barrier changes a rate 49-fold at 25 °C and 5.6-fold at 400 °C.", "hopping on the terrace": {"prefactor": "1.5e12, 1.5e12, 1.5e12, 1.5e12 (from vibrations of 1.5, 4.3 and 5.7 THz at the site, and 4.4 and 5.7 THz across the saddle)", "note": "The barrier is under 3 kT from 25 °C in r²SCAN+rVV10, and from 100 °C in PBEsol, and from 250 °C in RPBE. The motion is then no longer by separate hops, and the rate is only a scale.", "r²SCAN+rVV10": "7.9e10, 1.4e11, 2.8e11, 4.1e11", "PBEsol": "4.4e10, 9.0e10, 2.0e11, 3.2e11", "RPBE": "3.2e10, 7.0e10, 1.7e11, 2.8e11", "fastest_over_slowest": "2.4, 2, 1.7, 1.5"}, "hopping along the step's foot": {"prefactor": "4.4e12, 4.4e12, 4.3e12, 4.3e12 (from vibrations of 4.1, 4.3 and 5.1 THz at the site, and 3.6 and 5.7 THz across the saddle)", "r²SCAN+rVV10": "1.3e4, 6.8e5, 6.0e7, 7.3e8", "PBEsol": "9.0e2, 7.9e4, 1.3e7, 2.2e8", "RPBE": "1.9e4, 9.0e5, 7.4e7, 8.5e8", "fastest_over_slowest": "21, 11, 5.6, 3.8"}, "descending by a hop": {"prefactor": "2.3e12, 2.3e12, 2.3e12, 2.3e12 (from vibrations of 1.9, 4.9 and 5.6 THz at the site, and 4.3 and 5.4 THz across the saddle)", "r²SCAN+rVV10": "4.3e6, 6.0e7, 1.2e9, 6.6e9", "PBEsol": "3.7e5, 8.5e6, 3.1e8, 2.2e9", "RPBE": "3.4e6, 5.0e7, 1.1e9, 5.9e9", "fastest_over_slowest": "12, 7.1, 4, 3"}, "descending by exchange": {"prefactor": "1.5e12, 1.5e12, 1.5e12, 1.5e12 (assumed to be that for hopping on the terrace, so these rates may be tenfold off or more)", "note": "The barrier is under 3 kT from 25 °C in r²SCAN+rVV10, PBEsol and RPBE. The motion is then no longer by separate hops, and the rate is only a scale.", "r²SCAN+rVV10": "7.8e11, 8.9e11, 1.0e12, 1.1e12", "PBEsol": "2.1e11, 3.1e11, 4.9e11, 6.3e11", "RPBE": "1.4e12, 1.4e12, 1.5e12, 1.5e12", "fastest_over_slowest": "6.7, 4.6, 3, 2.3"}}, "sites_and_saddles_in_r²SCAN+rVV10": {"terrace site": {"nearest_neighbours_A": "2 Au at 2.53, 1 Au at 2.79, 1 Au at 2.91", "distance_beyond_the_edge's_row_A": -4.91, "height_over_the_edge's_row_A": 2.03, "most_displaced_atom_of_the_slab": "Au, by 0.22 Å", "adatom's_Bader_charge_e": 0.9, "adatom's_Hirshfeld_moment_muB": 4.84, "cell's_moment_muB": 4.9, "change_in_the_work_function_eV": -0.55, "atoms_around_the_adatom_A": "Mn 0.00 0.00 0.00; Au -1.61 -0.50 -1.89; Au 1.62 -0.50 -1.89; Au 0.00 1.86 -2.08; Au 0.00 -2.69 -1.13; Au -2.92 1.93 -2.24; Au 2.93 1.93 -2.24"}, "saddle on the terrace": {"energy_over_the_terrace_site_eV": 0.076, "nearest_neighbours_A": "1 Au at 2.52, 1 Au at 2.53, 1 Au at 2.89, 1 Au at 2.98", "distance_beyond_the_edge's_row_A": 5.82, "height_over_the_edge's_row_A": -0.35, "most_displaced_atom_of_the_slab": "Au, by 0.26 Å", "adatom's_Bader_charge_e": 0.89, "adatom's_Hirshfeld_moment_muB": 4.87, "cell's_moment_muB": 4.96, "change_in_the_work_function_eV": -0.52, "adatom's_rough_share_of_the_motion_along_the_path": 0.95, "atoms_around_the_adatom_A": "Mn 0.00 0.00 0.00; Au -0.78 1.04 -2.16; Au 0.90 -1.66 -1.68; Au -2.04 -1.41 -1.48; Au 2.14 0.86 -1.89; Au -0.66 -3.86 -1.07; Au 0.78 3.32 -2.43"}, "site at the brink": {"energy_over_the_terrace_site_eV": -0.007, "nearest_neighbours_A": "1 Au at 2.51, 1 Au at 2.53, 2 Au at 2.82", "distance_beyond_the_edge's_row_A": -0.92, "height_over_the_edge's_row_A": 1.81, "most_displaced_atom_of_the_slab": "Au, by 0.55 Å", "adatom's_Bader_charge_e": 0.89, "adatom's_Hirshfeld_moment_muB": 4.79, "cell's_moment_muB": 4.94, "change_in_the_work_function_eV": -0.56, "atoms_around_the_adatom_A": "Mn 0.00 0.00 0.00; Au 0.85 -1.77 -1.56; Au -0.91 1.31 -1.96; Au -2.09 -1.19 -1.47; Au 1.96 1.02 -1.75; Au 3.60 -1.30 -1.56"}, "saddle of the descent by a hop": {"energy_over_the_terrace_site_eV": 0.332, "nearest_neighbours_A": "2 Au at 2.52", "distance_beyond_the_edge's_row_A": 1.14, "height_over_the_edge's_row_A": 1.68, "most_displaced_atom_of_the_slab": "Au, by 0.17 Å", "adatom's_Bader_charge_e": 0.77, "adatom's_Hirshfeld_moment_muB": 5.05, "cell's_moment_muB": 5.04, "change_in_the_work_function_eV": -0.62, "adatom's_rough_share_of_the_motion_along_the_path": 0.96, "atoms_around_the_adatom_A": "Mn 0.00 0.00 0.00; Au 1.59 0.72 -1.81; Au -1.59 0.72 -1.81; Au 0.00 3.10 -2.18; Au 1.45 -1.68 -3.49; Au -1.45 -1.68 -3.49"}, "saddle of the descent by exchange": {"energy_over_the_terrace_site_eV": 0.011, "nearest_neighbours_A": "1 Au at 2.49, 1 Au at 2.53, 1 Au at 2.75, 1 Au at 2.80", "distance_beyond_the_edge's_row_A": -0.73, "height_over_the_edge's_row_A": 1.6, "most_displaced_atom_of_the_slab": "Au, by 0.94 Å, with its neighbours 1 Mn at 2.49, 1 Au at 2.69, 1 Au at 2.70, 1 Au at 2.78 Å", "adatom's_Bader_charge_e": 0.91, "adatom's_Hirshfeld_moment_muB": 4.73, "cell's_moment_muB": 4.95, "change_in_the_work_function_eV": -0.46, "adatom's_rough_share_of_the_motion_along_the_path": 0.28, "atoms_around_the_adatom_A": "Mn 0.00 0.00 0.00; Au -1.07 -1.83 -1.31; Au 0.95 1.52 -1.79; Au 2.20 -0.96 -1.33; Au -1.93 1.22 -1.62; Au 0.78 -1.11 -3.72; Au -3.66 -1.02 -1.34"}, "site at the step's foot": {"energy_over_the_terrace_site_eV": -0.868, "nearest_neighbours_A": "1 Au at 2.61, 1 Au at 2.62, 2 Au at 2.70, 1 Au at 2.80", "distance_beyond_the_edge's_row_A": 2.38, "height_over_the_edge's_row_A": -0.14, "most_displaced_atom_of_the_slab": "Au, by 0.19 Å", "adatom's_Bader_charge_e": 0.99, "adatom's_Hirshfeld_moment_muB": 4.63, "cell's_moment_muB": 4.75, "change_in_the_work_function_eV": -0.27, "atoms_around_the_adatom_A": "Mn 0.00 0.00 0.00; Au 1.57 -0.14 -2.09; Au -1.57 -0.14 -2.09; Au -1.44 2.26 -0.25; Au 1.44 2.26 -0.25; Au 0.00 -2.42 -1.40; Au 0.00 2.30 -2.70; Au 2.92 -2.54 -1.56; Au -2.92 -2.54 -1.56"}, "saddle along the step's foot": {"energy_over_the_terrace_site_eV": -0.364, "nearest_neighbours_A": "1 Au at 2.52, 1 Au at 2.72, 2 Au at 2.77", "distance_beyond_the_edge's_row_A": 3.05, "height_over_the_edge's_row_A": -0.14, "most_displaced_atom_of_the_slab": "Au, by 0.38 Å", "adatom's_Bader_charge_e": 0.97, "adatom's_Hirshfeld_moment_muB": 4.76, "cell's_moment_muB": 4.83, "change_in_the_work_function_eV": -0.34, "adatom's_rough_share_of_the_motion_along_the_path": 0.86, "atoms_around_the_adatom_A": "Mn 0.00 0.00 0.00; Au 0.00 0.56 -2.46; Au 0.00 2.69 -0.36; Au 1.42 -1.84 -1.50; Au -1.43 -1.84 -1.50; Au 2.90 0.50 -2.05; Au -2.91 0.50 -2.05; Au 2.88 2.88 -0.43; Au -2.88 2.89 -0.43"}}, "clean_surface": {"work_function_eV": {"r²SCAN+rVV10": 5.18, "PBEsol": 5.22, "RPBE": 4.96}}, "free_atom": {"moment_muB": {"r²SCAN+rVV10": 5.0, "PBEsol": 5.0, "RPBE": 5.0}}, "run_times": ["r²SCAN+rVV10 relaxation of a bulk metal in the DFT code (1 atoms): 8 s on 8 vCPUs (AMD EPYC).", "r²SCAN+rVV10 relaxation of a clean slab (80 atoms): 955 s on 16 vCPUs (Intel Xeon).", "search for sites and paths on the learned potential PET-OMat-S v1.0.0 (81 atoms): 296 s on 8 vCPUs (AMD EPYC).", "r²SCAN+rVV10 single points that steer the search in the DFT code, 15 runs (81 atoms): 13 to 21 s each on one H100.", "search for sites and paths on the learned potential PET-OMat-S v1.0.0, corrected to the DFT points so far, 4 runs (81 atoms): 161 to 515 s each on 8 vCPUs (AMD EPYC, Intel Xeon).", "r²SCAN+rVV10 points that settle a minimum, and its search for lower states, in the DFT code, 5 runs (81 atoms): 40 to 82 s each on one H100.", "r²SCAN+rVV10 points that settle a saddle, and its search for lower states, in the DFT code, 5 runs (81 atoms): 45 to 71 s each on one H100.", "r²SCAN+rVV10 single point of a clean slab, with the search for lower states, in the DFT code (80 atoms): 823 s on 16 vCPUs (AMD EPYC).", "r²SCAN+rVV10 states of a free atom in the DFT code (1 atoms): 39 s on 8 vCPUs (AMD EPYC).", "r²SCAN+rVV10 single points for the adatom's vibrations in the DFT code, 6 runs (81 atoms): 49 to 56 s each on one H100.", "PBEsol relaxation of a bulk metal in the DFT code (1 atoms): 7 s on 8 vCPUs (AMD EPYC).", "PBEsol relaxation of a clean slab, 2 runs (80 atoms): 139 to 552 s each on 16 vCPUs (Intel Xeon).", "PBEsol single point of a clean slab, with the search for lower states, in the DFT code (80 atoms): 407 s on 16 vCPUs (AMD EPYC).", "PBEsol states of a free atom in the DFT code (1 atoms): 10 s on 8 vCPUs (AMD EPYC).", "PBEsol points that settle a minimum, and its search for lower states, in the DFT code, 3 runs (81 atoms): 31 to 44 s each on one H100.", "PBEsol points that settle a saddle, and its search for lower states, in the DFT code, 4 runs (81 atoms): 43 to 51 s each on one H100.", "RPBE relaxation of a bulk metal in the DFT code (1 atoms): 7 s on 8 vCPUs (AMD EPYC).", "RPBE relaxation of a clean slab, 2 runs (80 atoms): 68 to 495 s each on 16 vCPUs (AMD EPYC, Intel Xeon).", "RPBE single point of a clean slab, with the search for lower states, in the DFT code (80 atoms): 672 s on 16 vCPUs (Intel Xeon).", "RPBE states of a free atom in the DFT code (1 atoms): 13 s on 8 vCPUs (AMD EPYC).", "RPBE points that settle a minimum, and its search for lower states, in the DFT code, 3 runs (81 atoms): 35 to 54 s each on one H100.", "RPBE points that settle a saddle, and its search for lower states, in the DFT code, 4 runs (81 atoms): 38 to 74 s each on one H100."]}